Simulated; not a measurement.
{"series": "The ions of VCl₄₋ₙ(SH)ₙ, in the gas", "what_changes": "the number of Cl ligands that SH replaces, n", "about": "These values are gathered from the members' own records, and the series may have further members that aren't given here. A pair of members is compared in the methods that have both. The methods disagree on it if two put it in opposite orders, each by more than any stated margin, and it's otherwise too close to tell if one is within that margin. Signs are counted likewise. A percentage is null where the mean size is within the margin. Agreement between methods doesn't show that they're right.", "quantities": [{"quantity": "the vertical ionisation energy, in eV", "methods_and_checks": ["Single points in PySCF, in a triple-zeta basis with diffuse functions (quadruple zeta for CCSD(T)), on ωB97X-D3(BJ) structures, with a shared spin–orbit shift and, unless the value is vertical, zero-point energy. A member may never have been made. The check that follows covers only the members that are marked as within it. On 24 measured vertical ionisation energies of transition metals' compounds (d⁰ and d¹⁰ halides and oxides, metallocenes and two carbonyls), ωB97M-V is off by a mean of 0.22 eV (2.3%), which passes the limit of 5% that was set beforehand, as do its trends."], "members": [{"member": "VCl4", "note": "ωB97M-V is 0.75 eV from CCSD(T) for this value, so the main value is unsure. CCSD(T) is unsure, since its triples move it by 1.27 eV for this value.", "ωB97M-V": 9.72, "PBE0-D3(BJ)": 9.44, "r²SCAN-D4": 8.86, "B2GP-PLYP-D3(BJ)": 8.36, "CCSD(T)": 8.97}, {"member": "VCl3(SH)", "note": "ωB97M-V is 0.66 eV from CCSD(T) for this value, so the main value is unsure. CCSD(T) is unsure, since its triples move it by 1.09 eV for this value.", "ωB97M-V": 9.46, "PBE0-D3(BJ)": 9.22, "r²SCAN-D4": 8.7, "B2GP-PLYP-D3(BJ)": 8.24, "CCSD(T)": 8.8}, {"member": "V(SH)4", "note": "ωB97M-V is 0.53 eV from CCSD(T) for this value, so the main value is unsure. CCSD(T) is unsure, since its triples move it by 0.76 eV for this value.", "ωB97M-V": 8.73, "PBE0-D3(BJ)": 8.56, "r²SCAN-D4": 8.16, "B2GP-PLYP-D3(BJ)": 7.61, "CCSD(T)": 8.21}], "agreement": {"margin": 0.05, "all methods": {"on_each_member's_sign": {"agree": 3, "disagree": 0}, "on_each_pair's_order": {"agree": 3, "disagree": 0}}, "PBE0-D3(BJ) against ωB97M-V": {"on_each_member's_sign": {"agree": 3, "disagree": 0}, "on_each_pair's_order": {"agree": 3, "disagree": 0}, "mean_difference": -0.23, "mean_absolute_difference_as_percent_of_the_mean_size": 2.5, "mean_absolute_difference_in_changes_between_members_as_percent_of_their_mean_size": 11.1}, "r²SCAN-D4 against ωB97M-V": {"on_each_member's_sign": {"agree": 3, "disagree": 0}, "on_each_pair's_order": {"agree": 3, "disagree": 0}, "mean_difference": -0.73, "mean_absolute_difference_as_percent_of_the_mean_size": 7.8, "mean_absolute_difference_in_changes_between_members_as_percent_of_their_mean_size": 29.3}, "B2GP-PLYP-D3(BJ) against ωB97M-V": {"on_each_member's_sign": {"agree": 3, "disagree": 0}, "on_each_pair's_order": {"agree": 3, "disagree": 0}, "mean_difference": -1.23, "mean_absolute_difference_as_percent_of_the_mean_size": 13.3, "mean_absolute_difference_in_changes_between_members_as_percent_of_their_mean_size": 24.2}, "CCSD(T) against ωB97M-V": {"on_each_member's_sign": {"agree": 3, "disagree": 0}, "on_each_pair's_order": {"agree": 3, "disagree": 0}, "mean_difference": -0.643, "mean_absolute_difference_as_percent_of_the_mean_size": 6.9, "mean_absolute_difference_in_changes_between_members_as_percent_of_their_mean_size": 23.2}}}, {"quantity": "the adiabatic ionisation energy, in eV", "methods_and_checks": ["Single points in PySCF, in a triple-zeta basis with diffuse functions (quadruple zeta for CCSD(T)), on ωB97X-D3(BJ) structures, with a shared spin–orbit shift and, unless the value is vertical, zero-point energy. A member may never have been made. Each ion has the lowest form that any start reached. Other isomers weren't searched for, and may lie lower. The check that follows covers only the members that are marked as within it. On 23 measured adiabatic ionisation energies of transition metals' compounds (small oxides, carbonyls, Cp compounds and three monofluorides), ωB97M-V is off by a mean of 0.22 eV (2.9%), which passes the limit of 5% that was set beforehand, as do its trends."], "members": [{"member": "VCl4", "note": "ωB97M-V is 0.60 eV from CCSD(T) for this value, so the main value is unsure. CCSD(T) is unsure, since its triples move it by 1.00 eV for this value.", "ωB97M-V": 9.51, "PBE0-D3(BJ)": 9.27, "r²SCAN-D4": 8.8, "B2GP-PLYP-D3(BJ)": 8.42, "CCSD(T)": 8.9}, {"member": "VCl3(SH)", "note": "ωB97M-V is 0.54 eV from CCSD(T) for this value, so the main value is unsure. CCSD(T) is unsure, since its triples move it by 0.89 eV for this value.", "ωB97M-V": 9.26, "PBE0-D3(BJ)": 9.06, "r²SCAN-D4": 8.63, "B2GP-PLYP-D3(BJ)": 8.24, "CCSD(T)": 8.73}, {"member": "V(SH)4", "note": "ωB97M-V is 0.52 eV from CCSD(T) for this value, so the main value is unsure. CCSD(T) is unsure, since its triples move it by 0.76 eV for this value.", "ωB97M-V": 8.41, "PBE0-D3(BJ)": 8.26, "r²SCAN-D4": 7.92, "B2GP-PLYP-D3(BJ)": 7.37, "CCSD(T)": 7.89}], "agreement": {"margin": 0.05, "all methods": {"on_each_member's_sign": {"agree": 3, "disagree": 0}, "on_each_pair's_order": {"agree": 3, "disagree": 0}}, "PBE0-D3(BJ) against ωB97M-V": {"on_each_member's_sign": {"agree": 3, "disagree": 0}, "on_each_pair's_order": {"agree": 3, "disagree": 0}, "mean_difference": -0.197, "mean_absolute_difference_as_percent_of_the_mean_size": 2.2, "mean_absolute_difference_in_changes_between_members_as_percent_of_their_mean_size": 8.2}, "r²SCAN-D4 against ωB97M-V": {"on_each_member's_sign": {"agree": 3, "disagree": 0}, "on_each_pair's_order": {"agree": 3, "disagree": 0}, "mean_difference": -0.61, "mean_absolute_difference_as_percent_of_the_mean_size": 6.7, "mean_absolute_difference_in_changes_between_members_as_percent_of_their_mean_size": 20.0}, "B2GP-PLYP-D3(BJ) against ωB97M-V": {"on_each_member's_sign": {"agree": 3, "disagree": 0}, "on_each_pair's_order": {"agree": 3, "disagree": 0}, "mean_difference": -1.05, "mean_absolute_difference_as_percent_of_the_mean_size": 11.6, "mean_absolute_difference_in_changes_between_members_as_percent_of_their_mean_size": 6.4}, "CCSD(T) against ωB97M-V": {"on_each_member's_sign": {"agree": 3, "disagree": 0}, "on_each_pair's_order": {"agree": 3, "disagree": 0}, "mean_difference": -0.553, "mean_absolute_difference_as_percent_of_the_mean_size": 6.1, "mean_absolute_difference_in_changes_between_members_as_percent_of_their_mean_size": 8.2}}}, {"quantity": "the adiabatic electron affinity, in eV", "methods_and_checks": ["Single points in PySCF, in a triple-zeta basis with diffuse functions (quadruple zeta for CCSD(T)), on ωB97X-D3(BJ) structures, with a shared spin–orbit shift and, unless the value is vertical, zero-point energy. A member may never have been made. Each ion has the lowest form that any start reached. Other isomers weren't searched for, and may lie lower. The check that follows covers only the members that are marked as within it. On 36 measured adiabatic electron affinities of transition metals' compounds (mostly oxides and carbonyls, with only two halides), ωB97M-V is off by a mean of 0.20 eV (9.8%), which passes the limit of 12% that was set beforehand, as do its trends."], "members": [{"member": "VCl4", "note": "ωB97M-V is 0.41 eV from CCSD(T) for this value, so the main value is unsure. CCSD(T) is unsure, since its triples move it by 0.87 eV for this value.", "ωB97M-V": 4.28, "PBE0-D3(BJ)": 3.98, "r²SCAN-D4": 3.58, "B2GP-PLYP-D3(BJ)": 3.73, "CCSD(T)": 3.87}, {"member": "VCl3(SH)", "note": "ωB97M-V is 0.47 eV from CCSD(T) for this value, so the main value is unsure. CCSD(T) is unsure, since its triples move it by 0.87 eV for this value.", "ωB97M-V": 3.93, "PBE0-D3(BJ)": 3.62, "r²SCAN-D4": 3.24, "B2GP-PLYP-D3(BJ)": 3.3, "CCSD(T)": 3.46}, {"member": "V(SH)4", "note": "ωB97M-V is 0.50 eV from CCSD(T) for this value, so the main value is unsure. CCSD(T) is unsure, since its triples move it by 0.84 eV for this value.", "ωB97M-V": 3.22, "PBE0-D3(BJ)": 2.93, "r²SCAN-D4": 2.57, "B2GP-PLYP-D3(BJ)": 2.47, "CCSD(T)": 2.72}], "agreement": {"margin": 0.05, "all methods": {"on_each_member's_sign": {"agree": 3, "disagree": 0}, "on_each_pair's_order": {"agree": 3, "disagree": 0}}, "PBE0-D3(BJ) against ωB97M-V": {"on_each_member's_sign": {"agree": 3, "disagree": 0}, "on_each_pair's_order": {"agree": 3, "disagree": 0}, "mean_difference": -0.3, "mean_absolute_difference_as_percent_of_the_mean_size": 7.9, "mean_absolute_difference_in_changes_between_members_as_percent_of_their_mean_size": 1.9}, "r²SCAN-D4 against ωB97M-V": {"on_each_member's_sign": {"agree": 3, "disagree": 0}, "on_each_pair's_order": {"agree": 3, "disagree": 0}, "mean_difference": -0.68, "mean_absolute_difference_as_percent_of_the_mean_size": 17.8, "mean_absolute_difference_in_changes_between_members_as_percent_of_their_mean_size": 4.7}, "B2GP-PLYP-D3(BJ) against ωB97M-V": {"on_each_member's_sign": {"agree": 3, "disagree": 0}, "on_each_pair's_order": {"agree": 3, "disagree": 0}, "mean_difference": -0.643, "mean_absolute_difference_as_percent_of_the_mean_size": 16.9, "mean_absolute_difference_in_changes_between_members_as_percent_of_their_mean_size": 18.9}, "CCSD(T) against ωB97M-V": {"on_each_member's_sign": {"agree": 3, "disagree": 0}, "on_each_pair's_order": {"agree": 3, "disagree": 0}, "mean_difference": -0.46, "mean_absolute_difference_as_percent_of_the_mean_size": 12.1, "mean_absolute_difference_in_changes_between_members_as_percent_of_their_mean_size": 8.5}}}, {"quantity": "the peak of the total cross section for ionisation by electrons, in Å²", "methods_and_checks": ["The binary-encounter-Bethe (BEB) model, on PySCF's Hartree–Fock orbitals with its threshold moved to DFT's ionisation energy, or on G₀W₀'s levels from ωB97X-D3(BJ). Both have core potentials beyond Ne. On 1 measured peak cross section of a transition metal's compound, BEB on Hartree–Fock's levels is off by 0.30 Å² (2.0%), but that is too few to judge."], "members": [{"member": "VCl4", "BEB on Hartree–Fock's levels": 14.3, "BEB on G₀W₀'s levels": 16.6}, {"member": "VCl3(SH)", "BEB on Hartree–Fock's levels": 15.3, "BEB on G₀W₀'s levels": 17.5}, {"member": "V(SH)4", "BEB on Hartree–Fock's levels": 18.4, "BEB on G₀W₀'s levels": 20.8}], "agreement": {"BEB on G₀W₀'s levels against BEB on Hartree–Fock's levels": {"on_each_member's_sign": {"agree": 3, "disagree": 0}, "on_each_pair's_order": {"agree": 3, "disagree": 0}, "mean_difference": 2.3, "mean_absolute_difference_as_percent_of_the_mean_size": 14.4, "mean_absolute_difference_in_changes_between_members_as_percent_of_their_mean_size": 4.9}}}, {"quantity": "the mean static electronic polarisability, in Å³", "methods_and_checks": ["ωB97M-V without its VV10 term, in PySCF, with all electrons in x2c-TZVPPall and diffuse functions. The polarisability is the electronic part alone, from the dipole in small static fields. The check that follows covers only the members that are marked as within it. On 16 measured polarisabilities (of hydrides, halides, three metallocenes and OsO4), ωB97M-V is off by a mean of 0.31 Å³ (3.6%), which passes the limit of 6% that was set beforehand, as do its trends."], "members": [{"member": "VCl4", "ωB97M-V": 14.3}, {"member": "VCl3(SH)", "ωB97M-V": 15.5}, {"member": "V(SH)4", "ωB97M-V": 19.5}]}]}